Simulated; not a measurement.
{"formula": "Fe2P2O7", "space_group": "P2_1/c", "property": "electronic permittivity and Born charges", "method": {"name": "HSE06 perturbation theory, with the ions held, on the structure from r²SCAN+U (U = 2.5 eV on Fe), in its magnetic order", "program": "dft", "known_error": "In our tests of HSE06 on 15 magnetic insulators, beside four in which it gave no value or didn't finish, the electronic permittivity was typically 6% from the measured one, and no crystal's mean error was much over 10%, except in two compounds of Eu, whose values were 20 and 51% too high."}, "notes": ["The indices and the reflectance, at normal incidence, hold well below the gap and above the vibrations, and the polarisability is by Clausius and Mossotti's relation. A single permittivity is a mean over directions, and the single index and the reflectance follow from the mean electronic permittivity. The principal indices are listed lowest first, and the birefringence is their spread.", "Tensors have x along a and y in the plane of a and b, and a Born tensor is that of the atom at its site's listed position, with a row for each direction of the field. An element's sites are numbered in the structure's order.", "The structure's stability wasn't tested in HSE06.", "The remaining notes are on the crystal's structure and ground state.", "In our tests on oxides, the gap in r²SCAN with a U missed measured ones by 0.5 eV on average, and was about as often too wide as too narrow.", "r²SCAN+U can choose the wrong magnetic order, or give one to a crystal that really has none."], "caution": "The crystal's structure or ground state is in some doubt; see the notes after the results.", "values": {"electronic_permittivity": 3.0, "refractive_index": 1.73, "principal_refractive_indices": [1.724, 1.733, 1.743], "birefringence": 0.02, "reflectance_below_the_gap": 0.072, "electronic_polarisability_Å3_per_formula_unit": 11.7, "electronic_permittivity_tensor": [[2.99, 0, 0.02], [0, 3.04, 0], [0.02, 0, 2.99]], "born_charges_e": [{"site": "Fe", "mean": 2.42, "tensor": [[2.22, 0.09, -0.04], [0.06, 2.65, 0.01], [0.02, -0.08, 2.39]]}, {"site": "P", "mean": 4.0, "tensor": [[4.11, 0.13, -0.03], [0.19, 4.03, -0.01], [-0.1, -0.25, 3.85]]}, {"site": "O1", "mean": -2.07, "tensor": [[-1.78, 1.04, 0.83], [1.08, -2.55, -1.17], [0.86, -1.2, -1.89]]}, {"site": "O2", "mean": -1.78, "tensor": [[-2.03, -0.64, -0.38], [-0.67, -1.69, -0.12], [-0.42, -0.12, -1.61]]}, {"site": "O3", "mean": -1.79, "tensor": [[-1.62, 0.38, 0.57], [0.33, -2.01, -0.41], [0.58, -0.45, -1.76]]}, {"site": "O4", "mean": -1.81, "tensor": [[-1.79, -0.52, -0.54], [-0.55, -1.71, -0.34], [-0.5, -0.24, -1.92]]}]}, "structure": {"cell": {"a": 4.509, "b": 9.991, "c": 5.459, "beta": 97.06}, "sites": [["Fe", "4e", 0.3853, 0.1568, 0.5992], ["P", "4e", 0.1444, 0.6104, 0.3452], ["O", "2a", 0, 0, 0], ["O", "4e", 0.1114, 0.2004, 0.2603], ["O", "4e", 0.288, 0.5381, 0.1432], ["O", "4e", 0.3793, 0.6812, 0.524]], "relaxed_in": "r²SCAN+U (U = 2.5 eV on Fe)", "starting_structure": "a measured one from the Crystallography Open Database"}, "ground_state": {"method": "r²SCAN+U", "program": "dft", "energy_above_hull_meV_per_atom": 0, "magnetic_order": "antiferromagnetic"}, "notes_on_the_results": {"notes": ["The remaining notes are on the crystal's structure and ground state.", "Its volume ends 7% larger than in the measured structure from which it began, which is beyond the usual error."]}, "run_times": {"this_property": ["HSE06 single point (22 atoms, 12 k-points, spin-polarised): 3.8 min on 16 vCPUs (AMD EPYC).", "HSE06 DFPT permittivity and Born charges with their ground state (22 atoms, 12 k-points, spin-polarised): 22 min on 16 vCPUs (AMD EPYC).", "Together these used 6.9 vCPU-hours."]}}